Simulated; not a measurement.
{"formula": "La3Zn11", "space_group": "Immm", "property": "orbital make-up of the electronic states", "method": {"name": "r²SCAN, with Löwdin's projections of the states", "program": "our DFT code", "known_error": "In our tests on 61 crystals, our DFT code and VASP agreed within 0.05 eV on a centre and 1 point on a share nine times in ten, but another choice of orbitals often changes a share by 10 to 60% of itself, and typically moves a centre by 0.1 eV, or by 0.3 for an early metal's d and 0.7 for a metal's p."}, "notes": ["Our DFT code projects the states on free atoms' orbitals, made orthogonal by Löwdin's method, and our own script averages over energy, so counts and shares are approximate.", "A shell's centre is the mean energy of the middle 80% of its filled states, over all its element's atoms, and its marks are the means around their 10% and 90% points. Its count includes its share of the bonds, so a formally empty shell has one too.", "In our tests against measurement (in arXiv:1505.05245 and arXiv:2007.11150), r²SCAN put the d states of Zn and Cd 1.6 to 3.2 eV too high.", "Energies are from the Fermi level, and states are counted down to −12 eV, or −17 for La 5d and Zn 3d. A shell may have gaps between its marks, so its centre is a mean and needn't be a level. Weight in a distant band can pull a mark far out, and the centre too.", "Densities of states are of both spins, and are converged to about 5%, except beside narrow peaks and in dips. Those at the Fermi level are averaged over about 0.1 eV, so beside a steep edge they take in its tail.", "The d shell of La is wide enough to take in part of the neighbours' states, so its weight in the filled states and at the Fermi level can be too high.", "The f shell of La is empty in the free atom, so its count is mixed in from other states, and its weight in the filled states and at the Fermi level depends much on the projection."], "caution": "Some of these results are doubtful; see the notes after them.", "structure": {"cell": {"a": 4.503, "b": 8.867, "c": 13.509}, "sites": [["La", "2a", 0, 0, 0], ["La", "4i", 0, 0, 0.2963], ["Zn", "2d", 0.5, 0, 0.5], ["Zn", "4h", 0, 0.1829, 0.5], ["Zn", "8l", 0, 0.2823, 0.1382], ["Zn", "8l", 0, 0.358, 0.3443]], "relaxed_in": "r²SCAN", "starting_structure": "a calculated one, made by putting other elements into a structure from the Materials Project or the Crystallography Open Database and relaxing it with the learned potential PET-OMat"}, "values": {"filled_shells": {"La 5d": {"electrons_per_atom": 3.1, "centre_eV": -2.11, "lower_mark_eV": -6.1, "upper_mark_eV": -0.2}, "La 4f": {"electrons_per_atom": 0.2, "centre_eV": -1.38, "lower_mark_eV": -5.2, "upper_mark_eV": -0.2}, "Zn 3d": {"electrons_per_atom": 10.0, "centre_eV": -7.39, "lower_mark_eV": -7.8, "upper_mark_eV": -6.9}}, "states_at_the_fermi_level_per_eV_per_atom": 0.49, "mean_states_per_eV_per_atom_in_ranges_from_the_fermi_level": {"−1.5 to 0 eV": 0.5, "−0.3 to 0 eV": 0.54, "0 to 0.3 eV": 0.5, "0 to 1.5 eV": 0.41}, "shares_at_the_fermi_level_percent": {"La 5d": 49, "La 4f": 5, "Zn 3d": 1, "the rest": 45}, "states_at_the_fermi_level_per_eV_per_atom_of_its_element": {"La 5d": 1.12, "La 4f": 0.1, "Zn 3d": 0.008}}, "ground_state": {"method": "r²SCAN", "program": "our DFT code", "energy_above_hull_meV_per_atom": 24, "magnetic_order": "none"}, "notes_on_the_results": {"notes": ["Within 1.5 eV of the Fermi level the density of states, per eV and atom and averaged over about 0.1 eV, is highest (0.63) at −0.70 eV. Within 1.5 eV of the Fermi level it is lowest (0.30) at the lower end of that range.", "The rest of the states lies in shells that aren't named, such as most elements' outer s, or in no orbital, as between the atoms. At the Fermi level it is so large that the named shells are a poor description. Most metals' empty p shells aren't projected on, so their neighbours' counts and shares take in part of that weight."]}, "run_times": {"this_property": ["Our DFT code, r²SCAN single point with density of states (14 atoms, 9×9×9 k-mesh, 16×16×16 k-mesh for the density of states): 1.8 min on 16 vCPUs (AMD EPYC)."]}}